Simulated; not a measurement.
{"formula": "VMo8", "space_group": "I4/mmm", "property": "plasma frequency and Fermi velocity", "method": {"name": "r²SCAN", "program": "The DFT code and BoltzTraP2 26.3.1", "known_error": "In our tests on 28 metals, its plasma frequencies missed the measured ones by 13% in the median and were mostly too high, most of all in the magnets Fe and FeSn, at 1.7 and 2.6 times the measured."}, "notes": ["BoltzTraP2 interpolated the bands from 2556 irreducible k-points. The sums over the Fermi surface are at 300 K, without spin–orbit coupling. The plasma frequency is Drude's, unscreened. All electrons are taken to have one mean free path λ, which isn't calculated. Correlations that make electrons heavier are left out."], "structure": {"cell": {"a": 9.396, "c": 3.135}, "sites": [["V", "2a", 0, 0, 0], ["Mo", "8h", 0.3345, 0.3345, 0], ["Mo", "8i", 0.3319, 0, 0]], "relaxed_in": "r²SCAN", "starting_structure": "a calculated one from the Open Quantum Materials Database"}, "values": {"plasma_frequency_eV": 7.43, "rms_fermi_velocity_1e5_m_per_s": 8.01, "resistivity_times_mean_free_path_1e-16_ohm_m2": 7.53, "lowest_plasma_frequency_eV": 7.31, "highest_plasma_frequency_eV": 7.67, "resistivity_times_mean_free_path_along_best_axis_1e-16_ohm_m2": 7.12, "resistivity_times_mean_free_path_along_worst_axis_1e-16_ohm_m2": 7.75}, "ground_state": {"method": "r²SCAN", "program": "dft", "energy_above_hull_meV_per_atom": 5, "magnetic_order": "none"}, "notes_on_the_results": {"notes": ["The plasma frequency is 7.31 eV in the ab plane and 7.67 along c, with a root mean square of 7.43. On their own k-mesh, these sums have 0.51 states per eV and atom at the Fermi level.", "The resistivity times λ is 7.75 × 10⁻¹⁶ Ω m² in the ab plane and 7.12 along c, with a harmonic mean of 7.53."]}, "run_times": {"this_property": ["r²SCAN single point with band energies (9 atoms, 375 k-points, bands at 78 k-points): 14 s on 4 vCPUs (AMD EPYC).", "r²SCAN single point with band energies, 10 runs (9 atoms, 375 k-points): from 8 s (bands at 320 k-points) to 21 s (bands at 852 k-points) on 16 vCPUs (AMD EPYC), summing to 2.3 min.", "BoltzTraP2, band interpolation and Boltzmann transport, 5 runs (9 atoms): from 17 s (13 bands, 383 irreducible k-points) to 64 s (13 bands, 2,556 irreducible k-points) on 4 vCPUs (AMD EPYC), summing to 2.3 min.", "Together these used 46 vCPU-minutes."]}}